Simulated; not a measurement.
{"property": "formation energy and charge levels of a defect in a 2D semiconductor or insulator", "host": "monolayer phosphorene (black phosphorus)", "formula": "P", "defect": "Mg on a site of P", "symbol": "Mg_P", "series": ["Atoms on a site of P, in monolayer phosphorene, with what is put in changing", "Monolayers with Mg on the site of an atom, with the host changing"], "method": "Plane-wave PAW DFT in our DFT code, on a free-standing monolayer that repeats only in its plane, with no symmetry and no vibrations. r²SCAN+rVV10 made 79 rough relaxations in a cell of 48 sites at one k-point, from different sites, remade bonds, random moves and net spins, and from the lowest neutral shapes among 120 relaxations in a learned potential. The search had no starts from the learned potential PET-MAD. In 3,051 other cases its starts gave a neutral form over 0.1 eV (4% of a typical gap) below the other first starts' in 1.0%, and such a form of another defect in 2.4%. That test covered only neutral states. r²SCAN+rVV10 relaxed the lowest few at each charge in the main cell of 144 sites at Γ, and HSE06, which has no dispersion here, relaxed the lowest few of those, and each charge's shape at the next. r²SCAN+rVV10 also tried HSE06's lowest. rev-vdW-DF2 relaxed only r²SCAN+rVV10's lowest, or failing that HSE06's. Each of these three functionals has its own lattice, which is held. Forces were brought under 0.025 eV/Å. The charges from −2 to +2 were tried. The screened hybrid is a single point on HSE06's structure. It is r²SCAN with a share of exact exchange that follows the sheet's calculated screening, from 7% at short range to 100% at long range. Spin–orbit coupling is only in the values that name it, which are single points with any moment along the normal. Each listed charge's lowest state in the main cell was tested by our DFT code's search for lower electronic states. A charged cell is corrected to a lone defect by our own form of the dielectric-slab correction (after Komsa and others, Phys. Rev. X 4, 031044), with r²SCAN+rVV10's static polarisabilities and the far atoms' potentials.", "lab_check_and_known_error": "This kind missed its lab check for levels, sites and ionisation energies, and passed it for the type of doping. The levels were measured by tunnelling in Mo and W dichalcogenides on substrates, while these sheets are free, and are themselves uncertain by 0.1 to 0.35 eV. With spin–orbit shifts added, HSE06's one-electron levels missed 21 measured depths by 0.30 eV on average (14% of the gap, against a mark of 10%), mostly by being shallower, and ordered 87% of clearly different pairs rightly. Its charge transition levels missed 12 by 0.29 eV (15%), the screened hybrid's by 0.27 (14%), and both ordered only 55% rightly. HSE06 had the measured type of doping in 24 of 26 cases, and the site, shape or spin in 10 of 14, some of them measured on thicker crystals, and two hosts' ionisation energies missed by 3% on average. Before doubtful measurements were set aside those were 25 of 29, 10 of 15 and, for three hosts, 6%. No formation energy was checked against a measurement. In r²SCAN+rVV10, and mostly in Mo and W dichalcogenides, a cell about twice as large moved formation energies and levels by 0.02 eV on average (under 1% of the mean energy or gap), though a shallow carrier's can move by 0.2. In that functional VASP repeated 49 formation energies to 0.02 eV on average (0.7% of their mean size), and 99 levels to under 0.01 eV (0.3% of the gap). In 59 cases from across this kind, a search with three times the starts found an HSE06 state that was over 0.1 eV lower (4% of a typical gap) at 10 of 195 charges, by up to 0.85 eV, though at none in a Mo or W dichalcogenide.", "definitions": "A defect counts as named while its guests stay near their sites and no other atom leaves its own by most of a bond. Other defects of the same atoms, such as swaps, weren't searched in full. Charge transition levels are thermodynamic, between the lowest shapes and spins found at each charge, and include the weakly screened energy of charging a sheet in vacuum. Of the band gaps, only the screened hybrid's and G₀W₀'s have that energy too, so a level just beyond another method's edge (a negative depth) can be inside a free sheet's gap. The screened hybrid's depths can be a few tenths of an eV too large, as its gap is mostly wider than G₀W₀'s and lacks spin–orbit coupling. A substrate or a dielectric would narrow the gap, and make donors and acceptors shallower. A carrier spreads over the cell if its mean weight on the outer half of the atoms is over 60% of that on all. A charge that is only such a carrier isn't counted, and a method that doesn't hold a charge has no value for its levels. A defect that is positive at mid-gap acts as a donor, and one that is negative as an acceptor, while a neutral one may still be a deep trap. There two charges are given where a level lies within 0.1 eV, and a neutral defect's spread carrier counts as given up. The screening length is 2π times the in-plane polarisability. One-electron levels are Kohn–Sham eigenvalues above that method's valence band, aligned by the far atoms with no charge correction. They're among the ten bands on either side of the last filled one, less those that spread over the cell. Without spin or spin–orbit coupling each holds two electrons. HSE06's solid reservoirs have r²SCAN+rVV10's cells, which are scaled to its own minimum unless they hold layers, chains or molecules. In a limit that is rich in one of the host's elements, the monolayer sets the other's, and no further compound is considered. A method in which the monolayer is unstable against its elements has no such limits. Heights count from the bent sheet, and nearest atoms are in Å from the defect's middle, with z along the normal. Moments are Hirshfeld's. A small v is a vacancy.", "notes": ["Mg_P(+1) bends or strains the whole cell, so its energy depends on the cell's size.", "At the charge +2, r²SCAN+rVV10 didn't hold a further hole at the defect.", "At the charge -2, r²SCAN+rVV10 didn't hold a further electron at the defect."], "host_values": {"lattice_constants_Å": {"HSE06": [3.284, 4.583], "r²SCAN+rVV10": [3.288, 4.587], "rev-vdW-DF2": [3.309, 4.541]}, "bonds_in_HSE06_Å": {"P–P": [2.2, 2.23]}, "band_gap_eV": {"HSE06": 1.6, "screened hybrid": 2.15, "r²SCAN+rVV10": 1.03, "rev-vdW-DF2": 0.78, "r²SCAN+rVV10 with spin–orbit coupling": 1.03, "G₀W₀ from r²SCAN, on HSE06's structure": 2.18}, "valence_band_from_the_vacuum_eV": {"HSE06": -5.46, "screened hybrid": -5.76, "r²SCAN+rVV10": -5.2, "rev-vdW-DF2": -5.16, "r²SCAN+rVV10 with spin–orbit coupling": -5.2}, "static_screening_length_in_r²SCAN+rVV10_Å": 32.4}, "formation_energy_when_neutral_eV": {"from hcp Mg and black P": {"HSE06": 0.82, "r²SCAN+rVV10": 0.55, "rev-vdW-DF2": 0.42}, "with P from the monolayer itself": {"HSE06": 0.83, "r²SCAN+rVV10": 0.65, "rev-vdW-DF2": 0.52}}, "charge_with_the_Fermi_level_at_mid_gap": {"HSE06": "-1", "screened hybrid": "-1", "r²SCAN+rVV10": "0 or -1", "rev-vdW-DF2": "0 or -1"}, "charges_stable_within_the_gap": {"HSE06": [0, -1], "screened hybrid": [0, -1]}, "charge_transition_levels": [{"transition": "(+1/0)", "from_the_vacuum_eV": {"HSE06": -5.65, "screened hybrid": -5.79, "r²SCAN+rVV10": -5.82, "rev-vdW-DF2": -5.78, "r²SCAN+rVV10 with spin–orbit coupling": -5.82}, "above_the_valence_band_eV": {"HSE06": -0.19, "screened hybrid": -0.03, "r²SCAN+rVV10": -0.63, "rev-vdW-DF2": -0.62, "r²SCAN+rVV10 with spin–orbit coupling": -0.63}, "below_the_conduction_band_eV": {"HSE06": 1.79, "screened hybrid": 2.18, "r²SCAN+rVV10": 1.66, "rev-vdW-DF2": 1.41, "r²SCAN+rVV10 with spin–orbit coupling": 1.66}}, {"transition": "(0/-1)", "from_the_vacuum_eV": {"HSE06": -4.86, "screened hybrid": -4.82, "r²SCAN+rVV10": -4.71, "rev-vdW-DF2": -4.68, "r²SCAN+rVV10 with spin–orbit coupling": -4.71}, "above_the_valence_band_eV": {"HSE06": 0.6, "screened hybrid": 0.93, "r²SCAN+rVV10": 0.49, "rev-vdW-DF2": 0.47, "r²SCAN+rVV10 with spin–orbit coupling": 0.49}, "below_the_conduction_band_eV": {"HSE06": 1.0, "screened hybrid": 1.22, "r²SCAN+rVV10": 0.54, "rev-vdW-DF2": 0.31, "r²SCAN+rVV10 with spin–orbit coupling": 0.54}}], "agreement_of_the_methods": "HSE06, r²SCAN+rVV10 and rev-vdW-DF2 agree on the sign of the formation energy from the elements, and span 0.40 eV, or 49% of the largest. HSE06, screened hybrid, r²SCAN+rVV10 and rev-vdW-DF2 agree on its charge at mid-gap, though a level lies close to there. From the vacuum, the 4 functionals' (+1/0) levels span 0.17 eV, or 11% of HSE06's gap. From the vacuum, the 4 functionals' (0/-1) levels span 0.18 eV, or 11% of HSE06's gap.", "states": [{"charge": 1, "method": "HSE06", "net_spin_μB": 0, "structure": "One P lies 0.66 Å inwards and 0.84 Å sideways from a site of P, with 3 P at 2.19, 2.27 and 2.36 Å and 1 Mg at 2.56 Å. One Mg lies 0.49 Å outwards and 0.74 Å sideways from a site of P, with 3 P at 2.49, 2.56 and 2.65 Å. From it, that site's other neighbours are 1 P at 2.99 Å. Those two sites are 2.21 Å apart, in one plane of atoms. The sheet bends by 0.5 Å across the cell.", "Bader_charges_e": ["P -0.35", "Mg +1.59"], "one_electron_levels_in_the_gap_eV": {"HSE06": ["1.34: empty, 84% on P, 16% on Mg", "1.40: empty, 93% on P, 7% on Mg", "1.54: empty, 99% on P"], "r²SCAN+rVV10 with spin–orbit coupling": ["0.83 (×2): empty", "0.97 (×2): empty"]}, "charge_correction_eV": 0.64, "nearest_atoms": ["P -0.53 0.15 0.05", "Mg 1.32 -1.10 1.32", "P -2.47 -0.85 0.24", "P -0.65 1.83 -1.47", "P 0.51 -1.23 -1.55", "P 2.66 0.99 1.36", "P 2.34 -3.49 0.82", "P 2.37 -2.46 -1.17", "P 4.29 -0.42 1.09", "P -3.93 0.77 0.51", "P 2.55 1.66 -0.78", "P -2.59 -1.66 -1.81", "P -0.84 -3.51 0.57", "P -2.37 3.95 0.91"], "next_states_found": [{"higher_by_eV": {"HSE06": 0.11}, "net_spin_μB": 0, "structure": "One Mg lies 0.10 Å outwards and 0.32 Å sideways from a site of P, with 3 P at 2.49 (×2) and 2.54 Å. The sheet bends by 0.3 Å across the cell."}]}, {"charge": 0, "method": "HSE06", "net_spin_μB": 1, "structure": "One Mg lies 0.07 Å outwards and 0.35 Å sideways from a site of P, with 3 P at 2.49 (×2) and 2.56 Å. The sheet bends by 0.4 Å across the cell.", "largest_moments_μB": ["P 0.22", "P 0.10", "P 0.09", "P 0.08", "P 0.08"], "Bader_charges_e": ["Mg +1.57"], "one_electron_levels_in_the_gap_eV": {"HSE06": ["0.33: down, empty, 96% on P"], "r²SCAN+rVV10 with spin–orbit coupling": ["0.13: empty"]}, "nearest_atoms": ["Mg 0.00 0.00 0.87", "P -1.80 1.71 1.01", "P 1.79 1.71 1.02", "P -0.01 -0.63 -1.61", "P 1.61 -2.64 0.70", "P -1.63 -2.64 0.69", "P 3.39 0.30 0.78", "P -3.40 0.29 0.77"]}, {"charge": -1, "method": "HSE06", "net_spin_μB": 0, "structure": "One Mg lies 0.05 Å inwards and 0.26 Å sideways from a site of P, with 3 P at 2.49 Å. The sheet bends by 0.4 Å across the cell.", "Bader_charges_e": ["Mg +1.57"], "one_electron_levels_in_the_gap_eV": {"HSE06": ["0.00: filled, 100% on P", "0.17: filled, 96% on P"], "r²SCAN+rVV10 with spin–orbit coupling": ["0.17 (×2): filled"]}, "charge_correction_eV": 0.6, "nearest_atoms": ["Mg 0.00 0.00 0.76", "P 1.84 1.63 1.19", "P -1.84 1.63 1.19", "P 0.00 -0.69 -1.63", "P 1.63 -2.73 0.56", "P -1.63 -2.73 0.56", "P 1.67 2.49 -0.84", "P -1.67 2.49 -0.84", "P 3.38 0.17 0.80", "P -3.38 0.17 0.80"]}], "lowest_neutral_shapes_of_the_search": [{"method": "r²SCAN+rVV10, roughly, in the small cell", "above_the_lowest_eV": 0.0, "net_spin_μB": 1, "structure": "One Mg lies 0.41 Å sideways from a site of P, with 3 P at 2.49 and 2.55 (×2) Å. The sheet bends by 0.2 Å across the cell."}, {"method": "r²SCAN+rVV10, roughly, in the small cell", "above_the_lowest_eV": 0.58, "net_spin_μB": 1, "structure": "One P lies 0.87 Å inwards and 0.60 Å sideways from a site of P, with 3 P at 2.16 and 2.25 (×2) Å and 1 Mg at 2.63 Å. One Mg lies 0.07 Å inwards and 0.74 Å sideways from a site of P, with 5 P at 2.52, 2.63 (×2), 2.72 and 2.81 Å. Those two sites are 2.21 Å apart, in one plane of atoms. Of the host's atoms, these have drawn apart: P–P from 2.21 to 2.81 Å. The sheet bends by 0.4 Å across the cell."}, {"method": "r²SCAN+rVV10, roughly, in the small cell", "above_the_lowest_eV": 0.65, "net_spin_μB": 1, "structure": "One P lies 0.43 Å outwards and 1.17 Å sideways from a site of P, with 2 P at 2.21 and 2.29 Å and 1 Mg at 2.50 Å. From it, that site's other neighbours are 1 P at 3.63 Å. One Mg lies 0.18 Å outwards and 1.04 Å sideways from a site of P, with 4 P at 2.50, 2.52, 2.62 and 2.66 Å. From it, that site's other neighbours are 1 P at 3.52 Å. Those two sites are 2.20 Å apart, in one plane of atoms. The sheet bends by 0.3 Å across the cell."}, {"method": "r²SCAN+rVV10, roughly, in the small cell", "above_the_lowest_eV": 0.66, "net_spin_μB": 1, "structure": "One P lies 0.60 Å beyond the sheet's outer plane of atoms, bridging two atoms, with 2 P at 2.17 and 2.23 Å and 1 Mg at 2.71 Å. One Mg lies 0.25 Å inwards and 0.80 Å sideways from a site of P, with 5 P at 2.57, 2.60, 2.62 (×2) and 2.71 Å. A site of P is empty, and around it P–P is 3.57 Å, against 3.51 Å in the perfect sheet. Those two sites are 2.20 Å apart, in one plane of atoms."}], "run_times": ["r²SCAN+rVV10 single point in our DFT code (48 atoms): 12 s on 4 vCPUs (AMD EPYC).", "r²SCAN+rVV10 rough relaxations of the search, up to eight in turn, in our DFT code, 18 runs (48 atoms): 61 to 1,067 s each on 4 vCPUs (AMD EPYC 9755).", "relaxations with a learned potential, and not DFT (48 atoms): 5 s on one shared H100.", "r²SCAN+rVV10 single point in our DFT code, 5 runs (144 atoms): 32 to 134 s each on 16 vCPUs (AMD EPYC, AMD EPYC 9755).", "r²SCAN+rVV10 relaxation in our DFT code, 10 runs (144 atoms): 229 to 821 s each on 16 vCPUs (AMD EPYC 9755).", "HSE06 single point in our DFT code (144 atoms): 13 s on one H200.", "HSE06 relaxation in our DFT code, 6 runs (144 atoms): 12 to 36 s each on one H100.", "HSE06 search for a lower electronic state in our DFT code, 3 runs (144 atoms): 26 to 30 s each on one H100.", "r²SCAN+rVV10 search for a lower electronic state in our DFT code, 3 runs (144 atoms): 224 to 402 s each on 16 vCPUs (AMD EPYC 9755).", "screened hybrid single point in our DFT code (144 atoms): 35 s on one H200.", "screened hybrid single point with a search for a lower electronic state in our DFT code, 3 runs (144 atoms): 39 to 104 s each on one H100.", "rev-vdW-DF2 single point in our DFT code (144 atoms): 20 s on 16 vCPUs (AMD EPYC).", "rev-vdW-DF2 relaxation with a search for a lower electronic state in our DFT code, 3 runs (144 atoms): 173 to 350 s each on 16 vCPUs (AMD EPYC 9755).", "r²SCAN+rVV10 spin–orbit single point in our DFT code (144 atoms): 10 s on one H100.", "r²SCAN+rVV10 spin–orbit single point with a search for a lower electronic state in our DFT code, 3 runs (144 atoms): 10 to 23 s each on one H100."]}